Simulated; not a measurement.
{"property": "migration barrier, by several methods", "host": "GaN", "host_structure": "wurtzite", "defect": "interstitial Br", "charge": 1, "unpaired_electrons": 0, "definition": "The highest point of the lowest path that was found on which the guest can travel without end in at least one direction, counted from the defect's lowest form (a form is a relaxed local minimum), at a fixed charge and spin. As for diffusion in equilibrium, the path needn't pass through that form, though a guest that starts there has to get out of it first. The guest may take a host atom's site while that atom stays beside it (within 3.3 Å for the lowest form, unless the path has a lower one, and about 4.7 Å on the way, or 0.3 Å more in the larger cell). It leaves out the energy to form the defect, and any trapping at others. That path is r²SCAN's, for travel within the (0 0 1) plane. A rough first look in r²SCAN tried the charges +1 and −1. This one was taken as the lowest of those over part of the gap. It needn't be the stable one at a given Fermi level.", "in_every_method": "The structures are r²SCAN's, in fixed supercells on the host's r²SCAN lattice, and the other methods' values are at those. A method shares the doubts of those that it builds on. There is no zero-point, thermal or spin–orbit term, and the two functionals have no added dispersion term. The values are for supercells with no spin polarisation, and a state with opposite moments on two parts of the defect can be lower. A charged cell has a uniform background, and no correction, which would nearly cancel in a barrier.", "check_against_measurements": "Only the two functionals were set against measurements of anything like this defect. The search can miss a lower form or path, which no later method would mend, and a measured barrier can include trapping or be along a harder direction.", "methods": [{"method": "r²SCAN", "program": "dft", "how": "Plane-wave PAW DFT, on the host's r²SCAN lattice, with the supercell fixed and all atoms free. Forms were relaxed from many starts and joined by climbing-image elastic bands, in r²SCAN at 420 eV, in 96 sites with one mean-value k-point. The search then went on from its low forms and hops in 300 sites with one mean-value k-point. In all it took 147 relaxations and 120 bands in r²SCAN. r²SCAN's barrier is from single points on the deciding structures, at 520 eV with 2×2×2 k-points. Those runs were made earlier, and aren't among the times below.", "known_error": "It missed 10 loosely measured barriers of interstitials, most in nitrides, by 0.43 eV on average (at worst 1.15 too low).", "doubts": ["Some of these results are doubtful; see the notes after them."], "barrier_eV": 1.14, "notes_on_the_results": {"doubts": ["In r²SCAN a form with the displaced host atom further from the guest, or the host further rearranged, lies up to 0.2 eV below the lowest compact form. It isn't the zero here, so the barrier may be too low by that much, or the defect may break up before it travels."]}}, {"method": "HSE06", "program": "dft", "how": "r²SCAN's value, plus the change from r²SCAN to HSE06 in self-consistent single points, in 96 sites at 520 eV with one mean-value k-point.", "known_error": "With its own structures it did about as well as r²SCAN on those.", "barrier_eV": 1.29}, {"method": "RPA+ on r²SCAN's orbitals", "program": "dft", "how": "r²SCAN's value, plus the change from r²SCAN to exact exchange with random-phase correlation and a local short-range correction, evaluated once on r²SCAN's orbitals. That is for the whole cell of 96 sites at 500 eV, without the cores' correlation, at the one k-point (½, ½, 0).", "known_error": "It wasn't checked on this sort of defect, and was no nearer than r²SCAN to other guests' measured barriers. Another k-point moved its change by up to 0.24 eV in a test with a small gap, and by 0.03 or less in four others.", "barrier_eV": 1.03, "each_run_with_its_scf": ["28.5 minutes on 32 vCPUs, with 30 GiB", "30.6 minutes on 32 vCPUs, with 30 GiB"]}, {"method": "RPA+ on HSE06's orbitals", "program": "dft", "how": "HSE06's value, plus the change from HSE06 to exact exchange with random-phase correlation and a local short-range correction, evaluated once on HSE06's orbitals. That is for the whole cell of 96 sites at 500 eV, without the cores' correlation, at the one k-point (½, ½, 0).", "known_error": "It wasn't checked on this sort of defect, and was no nearer than r²SCAN to other guests' measured barriers. Other k-points moved its change by up to 0.05 eV in five hops in Si and Ge.", "barrier_eV": 1.07, "each_run_with_its_scf": ["84.1 minutes on 32 vCPUs, with 37 GiB", "36.5 minutes on 32 vCPUs, with 37 GiB"]}, {"method": "CCSD(T) embedded in RPA+", "program": "dft", "how": "The value in RPA+ on HSE06's orbitals, plus the change when coupled cluster with singles, doubles and perturbative triples replaces it for a region around the defect, in the same cell and at the same k-point. It keeps about 8 to 11 virtual natural orbitals for each occupied one, with an MP2 correction for more. The rest of the crystal stays in RPA+.", "known_error": "It wasn't checked on this sort of defect, and was no nearer than r²SCAN to other guests' measured barriers. A larger region or more virtual orbitals moved it by up to 0.03 eV in five simple closed-shell hops.", "why_null": "It wasn't run, since a region of whole shells, with all the nearest neighbours of the atoms that change, would have over about 48 occupied orbitals, the limit that was set for these machines' memory.", "barrier_eV": null}], "structures": {"about": "r²SCAN's places in the smaller cell, in Å, of the atoms near the change, at the minimum and then at the saddle, where like atoms are paired by nearness. The saddle needn't lie beside the minimum, so the arrows needn't show a single hop, and an atom's periodic image may be nearer to the guest than the place that is shown.", "unit_cell_ang": [[3.183, 0.0, 0.0], [-1.591, 2.757, 0.0], [0.0, 0.0, 5.183]], "supercell_ang": [[0.0, 0.0, -10.367], [9.549, -5.513, 0.0], [-9.549, -5.513, 0.0]], "atoms": ["Br 0.00 0.00 0.00 → -0.85 -1.39 0.06", "N -0.98 2.77 -0.31 → 0.08 0.40 -0.10", "N -1.91 2.57 0.76 → -1.56 2.79 0.03", "Ga 0.04 -2.29 0.83 → 0.75 -2.32 1.26", "N 1.65 -2.85 0.04 → 1.89 -2.98 0.03", "Ga -2.04 0.79 1.03 → -1.61 1.01 0.70", "N 0.06 -1.97 2.70 → 0.17 -1.99 2.93", "Ga -1.46 2.71 -2.07 → -1.54 2.69 -1.92", "Ga -3.36 3.67 0.81 → -3.13 3.61 0.70", "Ga 0.29 3.69 0.65 → 0.06 3.60 0.68", "N -1.55 -2.91 0.05 → -1.94 -3.10 -0.10", "Ga 2.02 1.07 0.83 → 1.71 0.91 0.70", "Ga 0.05 -0.07 -2.48 → 0.09 0.02 -2.03", "Ga -1.55 2.72 3.07 → -1.51 2.68 3.29", "Ga 1.68 -2.87 3.32 → 1.81 -2.93 3.52", "Ga -3.12 -1.99 0.70 → -3.31 -1.94 0.70", "N -3.26 3.65 2.76 → -3.11 3.59 2.65", "Ga -1.52 -2.87 -1.91 → -1.60 -2.92 -2.03", "N -3.25 -0.19 0.02 → -3.19 -0.05 0.05", "Ga 1.70 -4.68 0.69 → 1.71 -4.81 0.69", "Ga 3.19 -1.90 0.71 → 3.39 -1.91 0.69", "N 0.15 3.62 -2.66 → 0.07 3.58 -2.54", "N -1.57 0.72 2.86 → -1.52 0.84 2.63", "N 0.06 -1.96 -2.59 → 0.05 -1.91 -2.55", "N 1.86 2.74 0.02 → 1.66 2.73 0.04", "N 1.67 -4.67 2.63 → 1.67 -4.68 2.66", "N 3.21 -1.92 2.65 → 3.26 -1.94 2.66", "N 0.13 3.62 2.59 → 0.07 3.59 2.64", "Ga -1.53 -4.78 0.68 → -1.57 -4.76 0.70", "N 0.12 5.51 0.03 → 0.06 5.44 0.06", "N -1.58 0.85 -2.69 → -1.56 0.85 -2.57", "N -4.83 2.69 0.04 → -4.66 2.66 0.04", "Ga -1.57 -2.88 3.31 → -1.55 -2.87 3.31", "N 1.69 0.86 -2.61 → 1.71 0.87 -2.59", "N -3.12 5.40 0.03 → -3.17 5.40 0.04", "Ga 1.68 2.69 -1.94 → 1.66 2.69 -1.90", "N -3.12 3.58 -2.58 → -3.13 3.59 -2.56", "Ga 0.08 -0.12 3.31 → 0.08 -0.05 3.31", "N 3.29 -0.08 0.05 → 3.24 -0.09 0.06", "N 1.68 0.84 2.69 → 1.67 0.83 2.65", "Ga 1.66 -2.84 -1.92 → 1.65 -2.84 -1.93", "Ga 0.08 5.42 -1.92 → 0.06 5.41 -1.90", "Ga -3.12 -0.08 -1.94 → -3.13 -0.08 -1.91"]}, "run_times": ["r²SCAN single point, in the DFT code, 2 runs (97 atoms): 21 to 22 s each on 16 vCPUs (AMD EPYC).", "HSE06 single point, in the DFT code, 2 runs (97 atoms): 58 s each on 16 vCPUs (AMD EPYC).", "RPA+ single point on r²SCAN's orbitals, in the DFT code, 2 runs (97 atoms): 1,714 to 1,840 s each on 32 vCPUs (AMD EPYC).", "RPA+ single point on HSE06's orbitals, in the DFT code, 2 runs (97 atoms): 2,195 to 5,046 s each on 32 vCPUs (AMD EPYC)."]}